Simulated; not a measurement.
{"formula": "Ca3Pt2Ga9", "space_group": "Immm", "property": "relaxed structure and formation energy", "method": {"name": "r²SCAN", "program": "dft", "known_error": "On alloys and other crystals with few anions or none in our tests, it missed measured formation enthalpies by 0.05 eV per atom and volumes by 1.5% on average. Its competing phases and elements may have used any of our builds. Put on one zero, their energies agreed within 0.13 meV per atom in nine of ten, but about one magnetic run in fifty ended in another state."}, "notes": ["A learned potential took the relaxation's first steps, and DFT finished it. No distortion of lower symmetry was looked for, except any that an order of spins or orbitals brings, so the crystal may be unstable against one.", "The values with spin–orbit coupling rest on a further run, with no atom moved. All the others leave it out.", "The hull is built from a list of measured and predicted phases of these elements, in the same method. Most of those were relaxed by a learned potential and then loosely by DFT, which in a few left the potential's cell as it was.", "In our tests the cohesive energies of 22 transition metals missed by 0.4 eV per atom on average, and a compound carries its elements' errors in proportion.", "The states at the Fermi level are averaged over about 0.1 eV.", "A label such as Ca1 counts that element's sites, in the structure's order.", "The formation energy is relative to fcc Ca, fcc Pt and α-Ga.", "Our list of phases has no other structure of this formula, so none was compared."], "values": {"formation_energy_eV_per_atom": -0.641, "energy_above_hull_meV_per_atom": 35, "cohesive_energy_eV_per_atom": 3.72, "band_gap_eV": 0.0, "states_at_fermi_level_per_eV_per_atom": 0.31, "unenhanced_sommerfeld_coefficient_mJ_per_K2_per_mol_of_atoms": 0.74, "density_g_per_cm3": 7.2, "volume_Å3_per_atom": 18.75, "magnetic_order": "none", "formation_energy_with_spin_orbit_eV_per_atom": -0.632, "band_gap_with_spin_orbit_eV": 0.0, "states_at_fermi_level_with_spin_orbit_per_eV_per_atom": 0.31, "dimensions_of_bonding": 3, "is_polar": false, "nearest_neighbours_Å": {"Pt–Ga": 2.54, "Ga–Ga": 2.6, "Ca–Ga": 3.09}, "neighbours": {"Ca1": "12 Ga (4 at 3.20 and 8 at 3.29 Å) and 4 Pt at 3.41 Å", "Ca2": "10 Ga (4 at 3.09, 2 at 3.10 and 4 at 3.11 Å) and 2 Pt at 3.21 Å", "Pt": "8 Ga (2 at 2.54, 4 at 2.65 and 2 at 3.13 Å) and 4 Ca (2 at 3.21 and 2 at 3.41 Å)", "Ga1": "4 Ga at 2.68 Å, 4 Ca at 3.10 Å and 4 Pt at 3.13 Å [distorted cuboctahedron]", "Ga2": "2 Pt at 2.65 Å, 4 Ga (3 at 2.66 and 1 at 2.68 Å) and 3 Ca (2 at 3.11 and 1 at 3.20 Å) [1 more Ga at 3.15 Å]", "Ga3": "1 Pt at 2.54 Å, 4 Ga (1 at 2.60 and 3 at 2.66 Å) and 4 Ca (2 at 3.09 and 2 at 3.29 Å)"}, "shortest_distances_of_other_pairs_Å": {"Ca–Ca": 3.97}, "lowest_mixture_of_other_formulas": [{"formula": "Ca2Pt3Ga9", "space_group": "Cmcm", "share_of_atoms": 0.5, "formation_energy_eV_per_atom": -0.697, "structure_is_by_analogy": true}, {"formula": "CaGa2", "space_group": "P6_3/mmc", "share_of_atoms": 0.321, "formation_energy_eV_per_atom": -0.601, "structure_is_from": "the Materials Project"}, {"formula": "CaPtGa3", "space_group": "Cmcm", "share_of_atoms": 0.179, "formation_energy_eV_per_atom": -0.751, "structure_is_by_analogy": true}], "energy_above_that_mixture_meV_per_atom": 35}, "structure": {"cell": {"a": 4.255, "b": 9.911, "c": 12.449}, "sites": [["Ca", "2a", 0, 0, 0], ["Ca", "4i", 0, 0, 0.3192], ["Pt", "4h", 0, 0.2314, 0.5], ["Ga", "2d", 0.5, 0, 0.5], ["Ga", "8l", 0, 0.2809, 0.1264], ["Ga", "8l", 0, 0.3689, 0.328]], "relaxed_in": "r²SCAN", "before_relaxation": {"source": "a calculated one, made by putting other elements into a structure from the Materials Project or the Crystallography Open Database and relaxing it with the learned potential PET-OMat", "space_group": "Immm", "cell": {"a": 4.302, "b": 10.107, "c": 12.542}, "sites": [["Ca", "2a", 0, 0, 0], ["Ca", "4i", 0, 0, 0.3198], ["Pt", "4h", 0, 0.2308, 0.5], ["Ga", "2d", 0.5, 0, 0.5], ["Ga", "8l", 0, 0.2795, 0.1262], ["Ga", "8l", 0, 0.3693, 0.3278]]}}, "notes_on_the_results": {"notes": ["The relaxed crystal is itself among the listed phases, one from Alexandria.", "No moments survive from a start with parallel spins."]}, "run_times": {"relaxation_and_ground_state": ["The learned potential PET-MAD, first guess at the structure, which DFT may not use (14 atoms): 12 s on 4 vCPUs (AMD EPYC).", "r²SCAN single point, 2 runs (14 atoms): 20 s (40 k-points, spin-polarised) and 25 s (135 k-points, light settings) on 4 vCPUs (Intel Xeon).", "r²SCAN single point, 2 runs (14 atoms): 12 s (135 k-points, spin-polarised, light settings) and 16 s (375 k-points) on 16 vCPUs (Intel Xeon).", "r²SCAN relaxation (14 atoms, 135 k-points, 6 steps): 14 s on 16 vCPUs (Intel Xeon).", "r²SCAN single point with band energies (14 atoms, 160 k-points, bands at 166 k-points): 31 s on 16 vCPUs (Intel Xeon).", "r²SCAN single point with density of states (14 atoms, 81 k-points, 648-point k-mesh for the density of states): 29 s on 16 vCPUs (Intel Xeon).", "r²SCAN+SOC single point with density of states (14 atoms, 81 k-points, 648-point k-mesh for the density of states): 91 s on 16 vCPUs (Intel Xeon).", "Together these used 55 vCPU-minutes."]}}